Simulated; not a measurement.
{"formula": "Sr2ZnMoO6", "space_group": "Fm-3m", "property": "refractive index and optical absorption", "method": {"name": "r²SCAN by independent particles, moved to HSE06's gap, without excitons, local fields, phonons or spin–orbit coupling", "program": "dft", "known_error": "In our tests on 54 crystals with direct gaps over 1.2 eV, it missed the refractive index measured below the gap by 3% on average, while Abbe numbers were about a quarter too high, and absorption near the edge was often only half the measured."}, "notes": ["The onsets share the error of HSE06's gap. In our tests on 25 oxides of early transition metals to which it gave 2 to 4 eV, HSE06 missed the measured gap, mostly an edge of absorption, by 0.4 eV on average, and was usually too wide.", "The remaining notes are on the crystal's structure and ground state.", "A real form can lie above another if it is made at high pressure or temperature. DFT can also misrank two forms, as r²SCAN puts rutile above anatase, and hcp Co above bcc.", "The gap in r²SCAN is typically 20 to 30% too narrow, by our tests."], "structure": {"cell": {"a": 7.927}, "sites": [["Sr", "8c", 0.25, 0.25, 0.25], ["Zn", "4a", 0, 0, 0], ["Mo", "4b", 0.5, 0.5, 0.5], ["O", "24e", 0.2594, 0, 0]], "relaxed_in": "r²SCAN", "starting_structure": "a calculated one from the Materials Project"}, "values": {"refractive_index_at_long_wavelengths": 2.2, "electronic_permittivity": 4.86, "refractive_index_at_589_nm": 2.3, "abbe_number": 17, "onset_of_direct_absorption_at_1_per_μm_eV": 3.68, "onset_above_band_gap_eV": 0.14, "onset_of_direct_absorption_at_10_per_μm_eV": 3.79, "direct_absorption_at_589_nm_per_μm": 0, "efficiency_of_an_ideal_solar_cell_0.5_μm_thick_by_direct_absorption_percent": 0.6}, "ground_state": {"method": "r²SCAN", "program": "dft", "energy_above_hull_meV_per_atom": 13, "magnetic_order": "none"}, "notes_on_the_results": {"notes": ["Every transition is moved up by 1.01 eV, which makes the least direct gap 3.68 eV, as in HSE06. The band gap in HSE06 is 3.54 eV, and without phonons nothing is absorbed between the two.", "The transition across r²SCAN's least direct gap, at L, is weak: its Kane energy 2|p|²/m is 0.55 eV, as a mean over polarisations. That is summed over the 2 transitions within about 0.03 eV of the lowest. The first transition at that point whose mean Kane energy is 1 eV or more lies 1.24 eV higher.", "Up to 11 eV, the mean ε₂, smoothed, has peaks of 8.1 at 5.7 eV, 3.8 at 7.5 eV and 5.6 at 9.8 eV.", "The remaining notes are on the crystal's structure and ground state.", "Another structure of this formula, a measured one (COD 1563082) in space group I4/m, lies 11 meV per atom below the crystal."]}, "run_times": {"this_property": ["HSE06 single point (10 atoms, 4×4×4 k-mesh): 9 s on 16 vCPUs (AMD EPYC).", "r²SCAN single point with independent-particle optics, 2 runs (10 atoms, 5×5×5 k-mesh): 4 s (1 k-point for the optics, 31 empty bands) and 21 s (44 empty bands) on 4 vCPUs (AMD EPYC).", "Together these used 4.1 vCPU-minutes."]}}